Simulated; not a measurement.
{"formula": "Ba2HgF6", "space_group": "Immm", "property": "effective masses", "method": {"name": "r²SCAN without spin–orbit coupling or phonons, as the bare bands' conductivity masses, averaged over each edge's carriers at 300 K", "program": "The DFT code and BoltzTraP2 26.3.1", "known_error": "We have no test on bands as narrow as its holes', whose masses depend strongly on the functional, and whose real carriers often hop as small polarons, while in our tests the electrons' masses of 12 semiconductors were 8% off HSE06's."}, "notes": ["A carrier's mass is the harmonic mean over directions.", "The distance to the next band is the least at one k-point, among the states within 0.1 eV of the edge.", "Spin–orbit coupling on its heavy atoms can change the masses markedly.", "Values are capped at 50 mₑ. A heavier mass is only rough, and the interpolation's noise can make it far too light.", "Coordinates of k are in the reciprocal axes of the conventional cell.", "The remaining notes are on the crystal's structure and ground state.", "The gap of a halide in r²SCAN is typically 25 to 35% too narrow, by our tests.", "With spin–orbit coupling a gap in r²SCAN is usually too narrow, so it needn't be nearer the real one than the gap without."], "caution": "The crystal's structure or ground state is in some doubt; see the notes after the results.", "structure": {"cell": {"a": 4.257, "b": 5.994, "c": 12.566}, "sites": [["Ba", "4i", 0, 0, 0.337], ["Hg", "2a", 0, 0, 0], ["F", "4h", 0, 0.274, 0.5], ["F", "8l", 0, 0.2365, 0.1554]], "relaxed_in": "r²SCAN", "starting_structure": "a calculated one from the Alexandria database"}, "values": {"electron_mass_mₑ": 0.84, "electron_masses_by_direction_mₑ": {"along a": 0.69, "along b": 0.88, "along c": 1.0}, "electron_density_of_states_mass_mₑ": 0.82, "effective_density_of_conduction_states_at_300_K_per_cm3": 1.8e+19, "conduction_bottom_at": "Γ", "distance_to_the_next_conduction_band_eV": 3.82, "hole_mass_mₑ": 5.4, "hole_masses_by_direction_mₑ": {"along a": 2.2, "along b": 11, "along c": "over 50"}, "hole_density_of_states_mass_mₑ": 9.1, "effective_density_of_valence_states_at_300_K_per_cm3": 6.9e+20, "valence_top_at": "zone-boundary point k = (0, 0, 1)", "distance_to_the_next_valence_band_eV": 0.06}, "ground_state": {"method": "r²SCAN", "program": "dft", "energy_above_hull_meV_per_atom": 42, "magnetic_order": "none"}, "notes_on_the_results": {"notes": ["The valence band comes within 0.02 eV of its top at Γ too.", "Holes, whose edge lies at the zone-boundary point k = (0, 0, 1): 2.21 mₑ along a, 10.7 along b and 200 along c, with a harmonic mean of 5.45. Their band comes within 0.02 eV of that edge at Γ, where the gap counts as direct. Their density-of-states mass, with all bands and valleys, is 9.07 mₑ. At the edge's own wavevector, the next band lies 0.16 eV lower. Among the states within 0.1 eV of the edge, that vertical distance falls to about 0.06 eV.", "The remaining notes are on the crystal's structure and ground state.", "The crystal lies 42 meV per atom above another structure of this formula, one from our own calculations in space group P-3."]}, "run_times": {"this_property": ["r²SCAN single point with band energies, 3 runs (9 atoms, 72 k-points): from 6 s (bands at 1 k-point) to 23 s (bands at 65 k-points) on 4 vCPUs (Intel Xeon), summing to 51 s.", "r²SCAN single point with band energies, 3 runs (9 atoms, 72 k-points): from 8 s (bands at 320 k-points) to 9 s (bands at 278 k-points) on 16 vCPUs (Intel Xeon), summing to 25 s.", "BoltzTraP2, band interpolation and Boltzmann transport (9 atoms, 4 bands, 424 irreducible k-points): 5 s on 4 vCPUs (AMD EPYC).", "Together these used 10 vCPU-minutes."]}}